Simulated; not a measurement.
{"formula": "MgBeSi2P4", "space_group": "I-4", "property": "point defect", "of": {"defect": "Be vacancy"}, "method": {"name": "r²SCAN supercell at one k-point, searched from several starting structures in PBEsol, corrected for its size, and set against HSE06's band edges", "program": "VASP 6.6.1, with our DFT code for the band edges and the permittivity, and pydefect 0.10.1 for the correction", "known_error": "This sort of defect wasn't checked systematically, but donors' levels deeper than 0.1 eV were 0.4 eV from measured ones on average, and anion vacancies' 0.6 eV; formation energies were 0.5 eV off for Schottky and Frenkel pairs, nearly all in halides, and a like calculation of neutral oxygen vacancies was 0.8 eV off."}, "notes": ["Charges from +4 to −2 were calculated, in a supercell of 48 atoms whose images lie 10.0 Å apart. There, at one mean-value k-point, away from Γ, VASP relaxed 34 defect structures with PBEsol, and then, with r²SCAN, the best at each charge that the defect held. A relaxation stops, often at its first step in the second functional, once it is predicted to gain under 4 meV more in the first or 8 meV in the second, and that gain is counted. One that runs out of steps may have up to 50 meV left. The size correction (after Kumagai and Oba) uses a static permittivity of 10.1 to 10.4 by axis.", "At a charge of 0 or above, the vacancy's holes can bond the anions around it in many ways. So further starting structures brought those anions together, or moved one towards the empty site. The most promising new structures, if any, were also relaxed in r²SCAN, and count where it finds them clearly lower. A still lower one isn't ruled out.", "The remaining notes are on the crystal's structure and ground state.", "The gap in r²SCAN is typically 20 to 30% too narrow, by our tests."], "caution": "Some of these results are doubtful; see the notes after them.", "structure": {"cell": {"a": 5.368, "c": 10.417}, "sites": [["Mg", "2a", 0, 0, 0], ["Be", "2c", 0, 0.5, 0.25], ["Si", "2b", 0, 0, 0.5], ["Si", "2d", 0, 0.5, 0.75], ["P", "8g", 0.2288, 0.2354, 0.3657]], "relaxed_in": "r²SCAN", "starting_structure": "a calculated one from the Open Quantum Materials Database"}, "values": {"host_band_gap_eV": 1.98, "stable_charges": null, "transition_levels": [{"charges": "+2/+1", "above_valence_band_eV": 0.63, "below_conduction_band_eV": 1.34}, {"charges": "+1/0", "above_valence_band_eV": null, "below_conduction_band_eV": null}, {"charges": "0/-1", "above_valence_band_eV": null, "below_conduction_band_eV": null}, {"charges": "-1/-2", "above_valence_band_eV": 1.15, "below_conduction_band_eV": 0.83}], "formation_energy_with_fermi_level_at_valence_band_top_eV": {"+4": 1.06, "+3": 0.93, "+2": 0.91, "+1": 1.54, "0": null, "-1": 2.82, "-2": 3.97}, "formation_energy_with_fermi_level_in_mid_gap_eV": null, "growth_for_these_energies": {"favours_the_defect": "most", "chemical_potentials_from_elements_at_0_K_eV": {"Be": -1.34}, "in_equilibrium_with": ["the phases into which the crystal would decompose, in its place", "solid BeSiP₂ from the Materials Project", "solid SiP₂ from the Materials Project"]}, "opposite_growth": {"chemical_potentials_from_elements_at_0_K_eV": {"Be": -0.71}, "in_equilibrium_with": ["the phases into which the crystal would decompose, in its place", "elemental Si", "solid BeSiP₂ from the Materials Project", "solid MgSiP₂ from the Materials Project", "solid Mg₃P₂ from the Materials Project"], "adds_to_formation_energy_eV": 0.63}, "unpaired_electrons": {"+2": 0, "+1": 1, "0": 0, "-1": 1, "-2": 0}}, "ground_state": {"method": "r²SCAN", "program": "our DFT code", "energy_above_hull_meV_per_atom": 54, "magnetic_order": "none"}, "notes_on_the_results": {"notes": ["Aligned by the mean electrostatic potential, HSE06's valence-band top lies 0.33 eV below r²SCAN's, and its conduction-band bottom 0.07 eV above r²SCAN's, whose gap is 1.58 eV with the supercell's settings. Unless it is said below, a deep level stays put while those edges move, so its depth changes by that edge's shift.", "It isn't clear whether one of its orbitals shifts with a band edge from r²SCAN to HSE06, which leaves its donor level and its acceptor level unsettled.", "At a charge of −2, its 4 nearest P (at first 2.23 Å away) move by under 0.05 Å on average. At a charge of −1, with one unpaired electron and 32% of the atoms' spin on one P, its 4 nearest P (at first 2.23 Å away) move by under 0.05 Å on average. At a charge of +1, with one unpaired electron and 49% of the atoms' spin on two Si, one P atom nearby moves 2.3 Å, into the empty site, and then has 3 P at 2.21 to 2.31 Å. At a charge of +2, one P atom nearby moves 2.3 Å, into the empty site, and then has 3 P at 2.21 to 2.30 Å.", "At a charge of +4 it or the atoms near it can rearrange, but the best such structure that was found misses being stable by 0.16 eV where it comes nearest: one P atom nearby moves 2.2 Å, into the empty site, and then has 3 P at 2.20 to 2.29 Å.", "These energies put the crystal 54 meV per atom above its competing phases of other formulas, so it is taken as level with them, which narrows the chemical potentials' range or fixes them.", "The following capture's numbers are only for information, and aren't settled, since the energy of one of its two charges isn't. At a charge of 0 the defect can capture a hole from the valence-band top, which frees 1.07 eV. The atoms then move, by 1.7 amu^½ Å in mass-weighted distance, and give 0.23 eV to phonons, so the emission peaks at 0.84 eV. Of that relaxation, 0.04 eV is the correction for the cell's size, mostly for the ions' polarisation beyond it. The motion and its forces are only those within the cell. By the forces that set off that motion, the phonons' mean energy is 38 meV, and so the Huang–Rhys factor is 6.0. That makes the band 0.22 eV wide at half its height in the cold, and 0.28 eV at 300 K. The two states' parabolas cross 0.77 eV up, which is the classical barrier to capture without light. Any error in HSE06's gap passes into these energies. This capture is at the level (+1/0), 1.07 eV above the valence-band top and 0.91 eV below the conduction-band bottom. That isn't among the levels above, since the state at a charge of 0 misses being stable by 0.43 eV where it comes nearest. In that state, one P atom nearby moves 2.3 Å, into the empty site, and then has 3 P at 2.21 to 2.31 Å.", "The closed shell at a charge of 0 came out unstable beside a stable open one, from whose structure it wasn't started. So a lower form or spin of it may have been missed, and its energy and levels aren't settled. That charge may be the lowest in mid-gap, so the energy there isn't settled. With the Fermi level at the valence-band top, Si on Be's site and a distant vacancy of Si together cost 1.6 eV less, so there this vacancy may turn into such a pair. With the Fermi level at the valence-band top, Mg on Be's site and a distant vacancy of Mg together cost 0.5 eV less, so there this vacancy may turn into such a pair.", "These numbers aren't settled, and are only for information. The charges that came out stable are +2, +1, −1 and −2. With the Fermi level at the valence-band top, the formation energy came out at 2.61 eV at a charge of 0. Counted from the valence-band top, the runs put the level (+1/−1) at 0.64 eV. In mid-gap the formation energy came out at 1.83 eV.", "No growth is in equilibrium with so unstable a crystal. Its own atoms' chemical potentials are on average 0.05 eV higher than those that are used, and one element's may be many times that, which would shift the formation energies, but not the levels.", "The size correction reaches 2.3 eV, so the energy at a charge of +4 is less sure. At a charge of +1 and +2 it has in effect become P on Be's site beside a vacancy of P. No barrier to that change was calculated, so a plain vacancy may persist, with other levels. Only the nearest neighbours are listed, so longer bonds may be left out."]}, "run_times": {"this_property": ["Our DFT code, r²SCAN single point (8 atoms, 75 k-points): 4 s on 4 vCPUs (Intel Xeon 6975P-C).", "Our DFT code, HSE06 single point with band energies (8 atoms, 75 k-points, bands at 4 k-points): 44 s on 16 vCPUs (Intel Xeon).", "Our DFT code, r²SCAN single point with band energies (8 atoms, 128 k-points, bands at 4 k-points): 4 s on 4 vCPUs (AMD EPYC 9R45).", "Our DFT code, r²SCAN DFPT Γ-point phonons, permittivity and Born charges with their ground state (8 atoms, 5×5×5 k-mesh, further k-points of its own for the field's response): 52 s on 4 vCPUs (Intel Xeon 6975P-C).", "pydefect, finite-size charge corrections, 40 runs: 1 to 3 s each on 4 vCPUs, summing to 1.8 min.", "Its runs, timed or not, include those on the perfect crystal, and any on an element, but not those behind its hull of competing phases."]}}